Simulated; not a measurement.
{"formula": "SrBr2·6H2O", "space_group": "P321", "property": "large polarons", "method": {"name": "r²SCAN+rVV10, by Fröhlich's model and Feynman's solution of it, from the band masses, the Born charges and the vibrations at Γ, with the response to a field in r²SCAN", "program": "dft", "known_error": "In our tests on six simple semiconductors and halides, the electrons' coupling lay within 20% of the value that follows from measurements in five (listed by Devreese, arXiv:cond-mat/0004497) and was half of it in CuCl (whose measured phonon we took from memory), and holes, edges of d or f bands and compounds of Pb, Bi or Po weren't tested."}, "notes": ["Spin–orbit coupling is left out. Where an edge is made of the levels of Br, other than s levels, it can change that carrier's mass severalfold, and the other values change with the mass.", "Masses are in electron masses, at the polar phonons' energy from each band edge, and α is the Fröhlich coupling. The model leaves out short-range forces, which can trap a carrier whatever its α.", "The remaining notes are on the crystal's structure and ground state.", "The gap in r²SCAN+rVV10 is typically 20 to 30% too narrow, by our tests."], "structure": {"cell": {"a": 8.149, "c": 4.067}, "sites": [["Sr", "1a", 0, 0, 0], ["O", "3e", 0.3135, 0, 0], ["O", "3f", 0.786, 0, 0.5], ["H", "6g", 0.0954, 0.4331, 0.9044], ["H", "6g", 0.1088, 0.767, 0.4789], ["Br", "2d", "1/3", "2/3", 0.5593]], "relaxed_in": "r²SCAN+rVV10", "starting_structure": "a measured one from the Crystallography Open Database"}, "values": {"electron_frohlich_coupling": 3.34, "electron_polaron_binding_meV": 129, "electron_polaron_mass_m_e": 0.88, "hole_frohlich_coupling": 8.89, "hole_polaron_binding_meV": null, "hole_polaron_mass_m_e": null, "mean_longitudinal_polar_phonon_meV": 37}, "ground_state": {"method": "r²SCAN+rVV10", "program": "dft", "energy_above_hull_meV_per_atom": 0, "magnetic_order": "none"}, "notes_on_the_results": {"notes": ["ε∞ is 2.50 and ε₀ is 6.37, and 1/ε∞ − 1/ε₀, as a mean over directions, is 0.238. The longitudinal polar modes that screen most lie between 13 and 87 meV. One mean stands for them only roughly.", "Electrons, at Γ: the conductivity mass is 0.42, and α uses ⟨√m⟩² = 0.42. Summed over the polar modes, α is 3.34, and with a mean phonon of 37 meV the length √(ħ/2mω) is 15.7 Å. The polaron is bound by 129 meV, and its mass is 0.88.", "Holes, at Γ: the conductivity mass is 1.7, and α uses ⟨√m⟩² = 3.2. Summed over the polar modes, α is 8.89, and with a mean phonon of 35 meV the length √(ħ/2mω) is 5.8 Å. The polaron is bound by 399 meV, and its mass is 340. With the band's anisotropy, the coupling adds to the polaron's mass, to first order, as α = 16.10 would in a round band. By direction and band, the masses run from about 0.54 to 17 or more, so one mass stands for them only roughly. The polaron's binding and mass count as no value, since so strongly coupled a carrier may well trap itself and hop, which a large polaron's model doesn't describe. Many carriers would lie further from the edge than the band was followed, so the conductivity mass and the polaron's mass are rough.", "Each band within 0.12 eV of an edge is calculated out to 0.4 Å⁻¹ from it, and interpolated smoothly between the calculated directions. The conductivity mass is from the carriers' mean squared speed in those bands, by Boltzmann's weights. Their kT is set to two fifths of the phonons' energy, so that a parabolic band's current would be carried at that energy.", "For the coupling and the range of masses, a band is taken as a parabola in each direction, which understates α and the polaron's mass where it flattens further out. Where it doesn't reach the phonons' energy, the parabola is fitted where it comes nearest to that, and is rough. In the coupling, a split-off band counts by its Boltzmann factor at 300 K, or is left out if it's over 0.04 eV away and flat in some direction. A polaron's mass is the conductivity mass times the factor that Feynman's whole solution gives for the ellipsoid that best fits its band."]}, "run_times": {"this_property": ["r²SCAN+rVV10 finite-difference Γ-point phonons with their ground state (21 atoms, 45 k-points): 39 s on 16 vCPUs (AMD EPYC).", "r²SCAN DFPT permittivity and Born charges with their ground state (21 atoms, 45 k-points, further k-points of its own for the field's response): 10 s on 16 vCPUs (AMD EPYC).", "r²SCAN+rVV10 single point with band energies (21 atoms, 45 k-points, bands at 56 k-points): 7 s on 16 vCPUs (AMD EPYC).", "Together these used 15 vCPU-minutes."]}}